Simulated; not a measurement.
{"formula": "YTaGa", "space_group": "P4/nmm", "property": "plasma frequency and Fermi velocity", "method": {"name": "r²SCAN", "program": "The DFT code and BoltzTraP2 26.3.1", "known_error": "In our tests on 28 metals, its plasma frequencies missed the measured ones by 13% in the median and were mostly too high, most of all in the magnets Fe and FeSn, at 1.7 and 2.6 times the measured."}, "notes": ["BoltzTraP2 interpolated the bands from 999 irreducible k-points. The sums over the Fermi surface are at 300 K, without spin–orbit coupling. The plasma frequency is Drude's, unscreened. All electrons are taken to have one mean free path λ, which isn't calculated. Correlations that make electrons heavier are left out."], "values": {"plasma_frequency_eV": 3.48, "rms_fermi_velocity_1e5_m_per_s": 5.42, "resistivity_times_mean_free_path_1e-16_ohm_m2": 23.5, "lowest_plasma_frequency_eV": 0.86, "highest_plasma_frequency_eV": 4.22, "resistivity_times_mean_free_path_along_best_axis_1e-16_ohm_m2": 16.2, "resistivity_times_mean_free_path_along_worst_axis_1e-16_ohm_m2": 214}, "structure": {"origin_choice": 2, "cell": {"a": 4.042, "c": 7.996}, "sites": [["Y", "2c", 0.25, 0.25, 0.3373], ["Ta", "2a", 0.75, 0.25, 0], ["Ga", "2c", 0.25, 0.25, 0.7545]], "relaxed_in": "r²SCAN", "starting_structure": "a calculated one from the Alexandria database"}, "ground_state": {"method": "r²SCAN", "program": "dft", "energy_above_hull_meV_per_atom": 82, "magnetic_order": "none"}, "notes_on_the_results": {"notes": ["The plasma frequency is 4.22 eV in the ab plane and 0.86 along c, with a root mean square of 3.48. On their own k-mesh, these sums have 0.34 states per eV and atom at the Fermi level.", "The resistivity times λ is 16.2 × 10⁻¹⁶ Ω m² in the ab plane and 214 along c, with a harmonic mean of 23.5."]}, "run_times": {"this_property": ["r²SCAN single point with band energies, 2 runs (6 atoms, 384 k-points): 8 s (bands at 65 k-points) and 10 s (bands at 160 k-points) on 4 vCPUs (AMD EPYC).", "r²SCAN single point with band energies, 5 runs (6 atoms, 384 k-points): from 7 s (bands at 369 k-points) to 13 s (bands at 999 k-points) on 16 vCPUs (AMD EPYC), summing to 43 s.", "BoltzTraP2, band interpolation and Boltzmann transport, 4 runs (6 atoms, 6 bands): from 5 s (65 irreducible k-points) to 17 s (999 irreducible k-points) on 4 vCPUs (AMD EPYC), summing to 35 s.", "Together these used 15 vCPU-minutes."]}}